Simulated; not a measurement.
{"formula": "LiCa2ScTe4", "space_group": "P2/m", "property": "Bader charges", "method": {"name": "r²SCAN+rVV10, with Bader's analysis of the density", "program": "our DFT code", "known_error": "In our tests on over 100 crystals, our DFT code's and VASP's mean charges of an element differed by 0.01 e in the median, and by about 0.3 e at most, in perchlorates, where our DFT code's match a calculation with all the electrons."}, "notes": ["A Bader charge is not an oxidation state: in a salt it's usually smaller, and in an alloy it also counts how the atoms share the space.", "Our own script averages the atoms' charges, and gives any maximum of the density on a bond between two like atoms of a non-metal or metalloid to those atoms.", "The values leave out spin–orbit coupling.", "The remaining notes are on the crystal's structure and ground state.", "Without spin–orbit coupling, a narrow gap in r²SCAN+rVV10 of a compound of Sb, Te, Hg or Tl can be too wide as well as too narrow.", "With spin–orbit coupling a gap in r²SCAN+rVV10 is usually too narrow, so it needn't be nearer the real one than the gap without."], "structure": {"cell": {"a": 7.463, "b": 4.329, "c": 7.487, "beta": 108.74}, "sites": [["Li", "1a", 0, 0, 0], ["Ca", "1e", 0.5, 0.5, 0], ["Ca", "1g", 0.5, 0, 0.5], ["Sc", "1f", 0, 0.5, 0.5], ["Te", "2m", 0.2285, 0, 0.7408], ["Te", "2n", 0.2319, 0.5, 0.2506]], "relaxed_in": "r²SCAN+rVV10", "starting_structure": "a calculated one from the Alexandria database"}, "values": {"mean_charges_e": {"Li": 0.9, "Ca": 1.46, "Sc": 1.73, "Te": -1.39}, "mean_basin_volumes_Å3": {"Li": 4.2, "Ca": 14.5, "Sc": 12.2, "Te": 46.0}}, "ground_state": {"method": "r²SCAN+rVV10", "program": "our DFT code", "energy_above_hull_meV_per_atom": 59, "magnetic_order": "none"}, "run_times": {"this_property": ["Our DFT code, r²SCAN+rVV10 single point with Bader charges (8 atoms, 168 k-points): 12 s on 4 vCPUs (AMD EPYC)."]}}